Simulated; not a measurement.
{"formula": "CdZn4O5", "space_group": "I-4m2", "property": "point defect", "of": {"defect": "Zn on Cd's site"}, "method": {"name": "HSE06 supercell at one k-point, with the atoms held where r²SCAN left them after a search in PBEsol, and corrected for its size", "program": "VASP 6.6.1, with our DFT code for the band gap and the permittivities, and pydefect 0.10.1 for the correction"}, "notes": ["Charges from +2 to −2 were calculated, in a supercell of 90 atoms whose images lie 9.8 Å apart. There, at one mean-value k-point, away from Γ, VASP relaxed 15 defect structures with PBEsol, and then, with r²SCAN, the best at each charge that the defect held. A relaxation stops, often at its first step in the second functional, once it is predicted to gain under 4 meV more in the first or 8 meV in the second, and that gain is counted. One that runs out of steps may have up to 50 meV left. The size correction (after Kumagai and Oba) uses a static permittivity of 10.1 to 10.4 by axis.", "VASP then ran HSE06 on one of the defect's structures and on the perfect cell, with the atoms held. Those are the states that were stable in r²SCAN or might become so, and the hybrid hasn't tested any other charge. The valence-band top is the perfect cell's highest level, moved by r²SCAN's step from its k-point to the true top, and the gap of 1.9 eV is HSE06's by our DFT code.", "An electron that might trap itself beside it wasn't sought. Only the nearest neighbours are listed, so longer bonds may be left out.", "The remaining notes are on the crystal's structure and ground state.", "The gap of an oxide of Zn, Cd, In or tetravalent Sn in r²SCAN is often half the real one."], "values": {"host_band_gap_eV": 1.89, "stable_charges": [0], "transition_levels": []}, "structure": {"cell": {"a": 3.276, "c": 23.46}, "sites": [["Cd", "2a", 0, 0, 0], ["Zn", "4e", 0, 0, 0.2028], ["Zn", "4e", 0, 0, 0.3914], ["O", "2c", 0, 0.5, 0.25], ["O", "4f", 0, 0.5, 0.0615], ["O", "4f", 0, 0.5, 0.6557]], "relaxed_in": "r²SCAN", "starting_structure": "a calculated one, made by putting other elements into a structure from the Materials Project or the Crystallography Open Database and relaxing it with the learned potential PET-OMat"}, "ground_state": {"method": "r²SCAN", "program": "our DFT code", "energy_above_hull_meV_per_atom": 38, "magnetic_order": "none"}, "notes_on_the_results": {"notes": ["The defect is neutral at every Fermi level, with no level found in the gap. No positive state was found to be stable in the gap. No negative state was found to be stable in the gap.", "Counting from the valence-band top, the study from r²SCAN's energies, in the same gap, has no level in the gap.", "At a charge of 0, it has 4 O at 2.00 Å, where Cd had 4 O at 2.18 Å."], "on_the_method": {"known_error": "This sort of defect wasn't checked systematically, but donors' levels deeper than 0.1 eV were 0.3 eV from measured ones on average, and anion vacancies' 0.5 eV."}}, "run_times": {"this_property": ["Our DFT code, r²SCAN single point (10 atoms, 81 k-points): 4 s on 4 vCPUs (Intel Xeon 6975P-C).", "Our DFT code, HSE06 single point (10 atoms, 144 k-points): 15 min on 16 vCPUs (AMD EPYC).", "Our DFT code, r²SCAN single point with band energies (10 atoms, 243 k-points, bands at 4 k-points): 8 s on 4 vCPUs (AMD EPYC 9R45).", "Our DFT code, r²SCAN DFPT Γ-point phonons, permittivity and Born charges with their ground state (10 atoms, 288 k-points, 1,944-point k-mesh for the density and further k-points of its own for the field's response): 9.3 min on 4 vCPUs (Intel Xeon 6975P-C).", "pydefect, finite-size charge corrections, 14 runs: 2 to 4 s each on 4 vCPUs (AMD EPYC), summing to 34 s.", "Its runs, timed or not, include those on the perfect crystal, and the semilocal search for the defect's structures."]}}